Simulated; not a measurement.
{"material": "amorphous Hf₀.₆Mg₀.₄O₁.₆ on GaN", "family": "amorphous insulators on GaN and silicon carbide", "design": {"channel": "GaN", "host": "Hf", "guest": "Mg", "share": 0.4, "nitrogen": 0}, "what": "one cell of amorphous Hf₀.₆Mg₀.₄O₁.₆", "formula": "Hf24Mg16O64", "method": "Quenched from the melt with the learned potential PET-MAD, which also gave the vibrations, and relaxed with its cell in r²SCAN (our DFT code). The gap with vibrations is from one snapshot, so its difference from the gap at rest is noisy. A gap is at Γ. It passes over one filled level for every 20 anions, and up to as many empty ones that are spread over fewer than ten atoms. The optical permittivity is from r²SCAN in VASP.", "check_against_measurements": {"summary": "Barriers for holes were compared with 18 photoemission values from three groups, mostly of simple oxides on GaN. A change of insulator within one group's values was 0.63 eV off, against 1.03 eV for predicting no change, but among the metal oxides alone it was hardly better than predicting no change. Barriers for electrons failed the same check (1.6 eV off, no better than no change), and oxynitrides, the interface's own dipole and the other properties are unchecked.", "properties": {"barrier for holes": {"bar": "missed, with an error in a change of 0.63 eV, where 0.5 was allowed and predicting no change gives 1.03", "least_change_taken_as_resolved": "0.65 eV"}}, "failed": {"barrier for electrons": "an error in a change of 1.63 eV, against a bar of 0.50 and 1.60 for predicting no change"}}, "known_limit": "Against 12 measured cases on GaN and SiC, ten of this method's conduction edges were within about 0.8 eV, as often high as low. MgO's was about 3 eV too low, and that of an oxide of Al and Ti 1.5 eV too high. So a change in the barrier for electrons between insulators was no better than predicting none.", "caveats": ["By our own rule, a cell is partly crystallised if its cations' strongest Bragg peak is over half a perfect crystal's. Glassy ones have 0.15 to 0.4 of it, and some lie between.", "The hybrid's gaps of these glasses can miss those of real films by about 2 eV either way. Silica's is 9.9 eV against a measured 8.9 (Afanas'ev and Stesmans, 2000), and MgO's barriers on GaN are 2.3 eV for holes and 0.1 for electrons, against a measured 1.2 and 2.8 (Supardan and colleagues, 2019)."], "quench_ps": 14.4, "partly_crystallised": false, "density_g_cm3": 7.555, "optical_permittivity_zz": 3.835, "gap_ev": {"r2scan": 4.725, "hse06": 5.747, "dielectric_dependent_pbe0": 6.591, "dielectric_dependent_pbe0_with_vibrations": 6.413}, "cations": {"Hf": {"anions_around": 6.375, "median_bond_angstrom": 2.108}, "Mg": {"anions_around": 5.375, "median_bond_angstrom": 2.086}}, "largest_force_left_ev_angstrom": 0.048, "structure_from_learned_potential": {"lattice_angstrom": [[10.794, 0.0, 0.0], [0.0, 10.794, 0.0], [0.0, 0.0, 10.794]], "sites_fractional": [["Hf", 0.9606, 0.6779, 0.3187], ["Hf", 0.4163, 0.6403, 0.2945], ["O", 0.4441, 0.5179, 0.6374], ["Mg", 0.2296, 0.8726, 0.326], ["O", 0.3098, 0.0406, 0.0763], ["O", 0.8608, 0.3241, 0.6262], ["O", 0.1145, 0.8139, 0.9558], ["Mg", 0.716, 0.7953, 0.1733], ["O", 0.3782, 0.4621, 0.3672], ["Mg", 0.4567, 0.43, 0.7981], ["Hf", 0.4903, 0.0901, 0.4226], ["O", 0.2831, 0.3091, 0.1764], ["Mg", 0.7011, 0.6389, 0.8598], ["Mg", 0.7029, 0.2853, 0.5075], ["Hf", 0.3879, 0.3719, 0.531], ["Hf", 0.3517, 0.2139, 0.0314], ["O", 0.07, 0.2765, 0.3566], ["O", 0.2946, 0.6115, 0.9265], ["O", 0.0739, 0.7859, 0.2136], ["O", 0.5317, 0.7274, 0.1398], ["O", 0.406, 0.9697, 0.3038], ["Hf", 0.6475, 0.3226, 0.9932], ["Hf", 0.1925, 0.2154, 0.7695], ["O", 0.3804, 0.8575, 0.9331], ["Mg", 0.2072, 0.4029, 0.3265], ["O", 0.7586, 0.8394, 0.5608], ["O", 0.8547, 0.8465, 0.2991], ["Mg", 0.207, 0.9713, 0.9346], ["Mg", 0.6301, 0.8913, 0.6851], ["O", 0.7564, 0.1548, 0.028], ["O", 0.3447, 0.1187, 0.848], ["O", 0.7254, 0.8169, 0.84], ["O", 0.7387, 0.5879, 0.6843], ["O", 0.819, 0.6168, 0.195], ["Hf", 0.9765, 0.9573, 0.1763], ["O", 0.8837, 0.6004, 0.8966], ["Hf", 0.0043, 0.3926, 0.506], ["Mg", 0.1751, 0.6203, 0.5227], ["O", 0.2038, 0.4324, 0.5274], ["O", 0.9693, 0.8044, 0.7258], ["O", 0.0891, 0.2256, 0.5935], ["O", 0.321, 0.2039, 0.4329], ["Mg", 0.9395, 0.7783, 0.9037], ["Hf", 0.1046, 0.892, 0.6352], ["O", 0.765, 0.1145, 0.5574], ["O", 0.6427, 0.9952, 0.3591], ["O", 0.8234, 0.3603, 0.9147], ["Hf", 0.1865, 0.6915, 0.07], ["O", 0.4519, 0.3907, 0.9784], ["O", 0.9872, 0.018, 0.5347], ["O", 0.3444, 0.3043, 0.7068], ["O", 0.5737, 0.6709, 0.393], ["O", 0.6691, 0.5163, 0.9975], ["Hf", 0.7279, 0.9749, 0.9367], ["O", 0.0572, 0.5586, 0.0868], ["Hf", 0.9329, 0.1995, 0.9638], ["Hf", 0.4362, 0.9094, 0.1215], ["O", 0.3056, 0.7192, 0.4244], ["O", 0.2435, 0.7644, 0.6712], ["O", 0.7615, 0.3721, 0.1672], ["Hf", 0.479, 0.5658, 0.0375], ["O", 0.0377, 0.0626, 0.0341], ["O", 0.8599, 0.0679, 0.8263], ["Hf", 0.8808, 0.6932, 0.6045], ["O", 0.8426, 0.3691, 0.3926], ["O", 0.4822, 0.0006, 0.591], ["O", 0.8201, 0.617, 0.4369], ["O", 0.0109, 0.2578, 0.8064], ["O", 0.5172, 0.6142, 0.8552], ["Hf", 0.3746, 0.7289, 0.8067], ["Mg", 0.1592, 0.4047, 0.0692], ["Hf", 0.8748, 0.4928, 0.0518], ["Mg", 0.3755, 0.8461, 0.5472], ["O", 0.5841, 0.2277, 0.3353], ["O", 0.5995, 0.0235, 0.811], ["O", 0.8625, 0.0887, 0.2647], ["O", 0.5259, 0.2364, 0.5669], ["O", 0.2087, 0.2977, 0.935], ["O", 0.0323, 0.7541, 0.4909], ["O", 0.3164, 0.5563, 0.1499], ["O", 0.6205, 0.953, 0.098], ["O", 0.0662, 0.5308, 0.366], ["Hf", 0.4924, 0.1479, 0.731], ["Hf", 0.7137, 0.4938, 0.3159], ["Hf", 0.591, 0.61, 0.5673], ["Mg", 0.4636, 0.3377, 0.2464], ["O", 0.2303, 0.9579, 0.504], ["O", 0.55, 0.496, 0.2107], ["O", 0.5282, 0.2113, 0.1017], ["O", 0.9885, 0.3296, 0.0933], ["O", 0.5018, 0.761, 0.655], ["O", 0.9922, 0.5375, 0.6306], ["Hf", 0.916, 0.1476, 0.6661], ["Hf", 0.8043, 0.9733, 0.4355], ["O", 0.1365, 0.029, 0.7603], ["O", 0.5864, 0.2874, 0.8161], ["Hf", 0.1501, 0.1225, 0.4346], ["Mg", 0.9115, 0.2708, 0.2541], ["Mg", 0.6704, 0.1149, 0.2018], ["Mg", 0.8788, 0.4524, 0.7613], ["O", 0.309, 0.7852, 0.1848], ["O", 0.1159, 0.0154, 0.29], ["O", 0.8541, 0.8709, 0.0477], ["O", 0.6185, 0.4467, 0.476]]}, "structure_after_r2scan": {"lattice_angstrom": [[10.612, -0.028, -0.085], [-0.028, 10.768, -0.108], [-0.085, -0.108, 10.958]], "sites_fractional": [["Hf", 0.9628, 0.6787, 0.3208], ["Hf", 0.4155, 0.6378, 0.2921], ["O", 0.4463, 0.5204, 0.6376], ["Mg", 0.2335, 0.8742, 0.327], ["O", 0.3071, 0.0407, 0.0712], ["O", 0.8596, 0.3237, 0.624], ["O", 0.1095, 0.8148, 0.9566], ["Mg", 0.7161, 0.7954, 0.1719], ["O", 0.3766, 0.4626, 0.3656], ["Mg", 0.4614, 0.4296, 0.7957], ["Hf", 0.4924, 0.0888, 0.4234], ["O", 0.2833, 0.3072, 0.1757], ["Mg", 0.7018, 0.6371, 0.8582], ["Mg", 0.7038, 0.2857, 0.5049], ["Hf", 0.3945, 0.3741, 0.5282], ["Hf", 0.351, 0.2136, 0.0302], ["O", 0.0678, 0.2732, 0.3596], ["O", 0.292, 0.6129, 0.9262], ["O", 0.0729, 0.7855, 0.2144], ["O", 0.5327, 0.7268, 0.1393], ["O", 0.4022, 0.9762, 0.2992], ["Hf", 0.6475, 0.3226, 0.9952], ["Hf", 0.1938, 0.2198, 0.7691], ["O", 0.3822, 0.8553, 0.9346], ["Mg", 0.205, 0.3966, 0.3278], ["O", 0.7557, 0.8339, 0.5604], ["O", 0.8551, 0.8464, 0.3011], ["Mg", 0.192, 0.9756, 0.9365], ["Mg", 0.6338, 0.8911, 0.6881], ["O", 0.7605, 0.1558, 0.0285], ["O", 0.3474, 0.1242, 0.8464], ["O", 0.7311, 0.8169, 0.8401], ["O", 0.7388, 0.5881, 0.6831], ["O", 0.8181, 0.6157, 0.1989], ["Hf", 0.9744, 0.9596, 0.1782], ["O", 0.8847, 0.5978, 0.8975], ["Hf", 0.004, 0.3909, 0.5071], ["Mg", 0.1795, 0.6196, 0.5212], ["O", 0.2058, 0.4315, 0.5258], ["O", 0.9713, 0.8041, 0.7252], ["O", 0.0888, 0.2249, 0.594], ["O", 0.3221, 0.2055, 0.4304], ["Mg", 0.9327, 0.7795, 0.8999], ["Hf", 0.1038, 0.8931, 0.6339], ["O", 0.7604, 0.1112, 0.559], ["O", 0.6416, 0.991, 0.3568], ["O", 0.8242, 0.3599, 0.9174], ["Hf", 0.1837, 0.6952, 0.0688], ["O", 0.4507, 0.3886, 0.9742], ["O", 0.9841, 0.0155, 0.5353], ["O", 0.3461, 0.3049, 0.7016], ["O", 0.5764, 0.6676, 0.3897], ["O", 0.6692, 0.5177, 0.9992], ["Hf", 0.7277, 0.9777, 0.9385], ["O", 0.0561, 0.5615, 0.0868], ["Hf", 0.9378, 0.2031, 0.9625], ["Hf", 0.4337, 0.9105, 0.12], ["O", 0.3089, 0.7205, 0.4235], ["O", 0.2445, 0.7661, 0.6709], ["O", 0.7612, 0.3725, 0.1662], ["Hf", 0.4771, 0.5658, 0.0358], ["O", 0.0361, 0.0621, 0.036], ["O", 0.8593, 0.0701, 0.8263], ["Hf", 0.8837, 0.6886, 0.6052], ["O", 0.84, 0.3679, 0.3919], ["O", 0.4864, 0.9996, 0.5892], ["O", 0.8211, 0.6149, 0.4382], ["O", 0.0083, 0.2653, 0.8039], ["O", 0.5165, 0.6118, 0.8561], ["Hf", 0.374, 0.7275, 0.8081], ["Mg", 0.1665, 0.4118, 0.0716], ["Hf", 0.8744, 0.4949, 0.0535], ["Mg", 0.3763, 0.8457, 0.5523], ["O", 0.5852, 0.2264, 0.3371], ["O", 0.5967, 0.0219, 0.8138], ["O", 0.8611, 0.0893, 0.2631], ["O", 0.5288, 0.2362, 0.5677], ["O", 0.2044, 0.2976, 0.9365], ["O", 0.0338, 0.7539, 0.4925], ["O", 0.3116, 0.5545, 0.1454], ["O", 0.619, 0.956, 0.0969], ["O", 0.0661, 0.5294, 0.3655], ["Hf", 0.4947, 0.1483, 0.7289], ["Hf", 0.7115, 0.4937, 0.3161], ["Hf", 0.5923, 0.6137, 0.5643], ["Mg", 0.463, 0.3344, 0.2475], ["O", 0.2322, 0.9593, 0.5068], ["O", 0.5467, 0.4933, 0.2081], ["O", 0.5294, 0.2127, 0.1025], ["O", 0.9915, 0.3319, 0.0953], ["O", 0.5035, 0.7603, 0.6586], ["O", 0.9968, 0.5365, 0.632], ["Hf", 0.9146, 0.147, 0.6673], ["Hf", 0.8017, 0.9665, 0.4396], ["O", 0.1304, 0.0341, 0.7599], ["O", 0.5906, 0.2867, 0.8162], ["Hf", 0.1511, 0.1225, 0.4367], ["Mg", 0.9107, 0.2719, 0.2519], ["Mg", 0.6713, 0.1149, 0.2033], ["Mg", 0.8871, 0.447, 0.7651], ["O", 0.3094, 0.7848, 0.1854], ["O", 0.1165, 0.0149, 0.2929], ["O", 0.8513, 0.8695, 0.0501], ["O", 0.612, 0.4461, 0.4744]]}, "run_times": ["r²SCAN and HSE06 on the channel's crystal in our DFT code (4 atoms): 11 s on 16 vCPUs (Intel Xeon).", "melt, quench and vibrations of the glass with PET-MAD, 6 runs (104 atoms): 1,534 to 2,556 s each on 4 vCPUs (AMD EPYC).", "r²SCAN relaxation of the glass in our DFT code, 6 runs (104 atoms): 89 to 651 s each on 16 vCPUs (AMD EPYC, Intel Xeon).", "levels of the glass in our DFT code, once with HSE06 and twice with dielectric-dependent PBE0, 6 runs (104 atoms): 507 to 1,567 s each on 16 vCPUs (AMD EPYC, Intel Xeon).", "melt and quench of the insulator on the channel with PET-MAD, 10 runs (294 atoms): 1,139 to 3,382 s each on 16 vCPUs (AMD EPYC).", "r²SCAN relaxation of the stack in our DFT code, 10 runs (384 atoms): 464 to 946 s each on 16 vCPUs (AMD EPYC, Intel Xeon)."]}